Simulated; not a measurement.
{"formula": "Zr2Al4C5", "space_group": "R-3m", "property": "core-level shift in X-ray photoemission", "of": {"line": "Al 2p", "reference": "aluminium, in space group 225"}, "method": {"name": "r²SCAN without spin–orbit coupling, with a core electron lifted to the Fermi level on one atom in a supercell of 176 atoms, and the valence electrons relaxed (ΔSCF). Our own script subtracts the reference crystal's result", "program": "VASP 6.6.1", "known_error": "In our tests on 43 lines of metals it missed the measured shifts by 0.3 eV on average, and Pd's and Pt's in intermetallics were about 0.6 too high."}, "notes": ["The sites of Al are numbered as the structure lists them, and a value without a site is the mean over its atoms.", "A positive shift is a higher binding energy than the reference's. The initial-state part is from the level's depth in the ground state, and the screening part is positive where the hole is screened less well than in the reference. Satellites, vibrations and surfaces are left out.", "The level's depth is from the crystal's own cell, and the screening part from two runs of the supercell with the same settings, with the hole and without. There the hole's atom is a species of its own, and the others may have softer PAW files.", "The reference was calculated at its measured structure.", "The remaining notes are on the crystal's structure and ground state.", "A measured crystal that otherwise matches it is reported with a distortion to a lower symmetry, which the calculated one lacks."], "structure": {"cell": {"a": 3.343, "c": 41.014}, "sites": [["Zr", "6c", 0, 0, 0.3665], ["Al", "6c", 0, 0, 0.0891], ["Al", "6c", 0, 0, 0.1891], ["C", "3a", 0, 0, 0], ["C", "6c", 0, 0, 0.1363], ["C", "6c", 0, 0, 0.2662]], "relaxed_in": "r²SCAN", "starting_structure": "a measured one from the Crystallography Open Database"}, "values": {"binding_energy_from_the_fermi_level_eV": 71.83, "binding_energy_shift_eV": -0.87, "initial_state_part_eV": -1.73, "screening_part_eV": 0.86, "binding_energy_from_the_fermi_level_by_site_eV": {"Al1": 72.34, "Al2": 71.31}, "binding_energy_shift_by_site_eV": {"Al1": -0.36, "Al2": -1.39}, "initial_state_part_by_site_eV": {"Al1": -1.17, "Al2": -2.3}, "screening_part_by_site_eV": {"Al1": 0.81, "Al2": 0.91}, "counted_from": "the Fermi level", "reference_counted_from": "the Fermi level"}, "ground_state": {"method": "r²SCAN", "program": "our DFT code", "energy_above_hull_meV_per_atom": 29, "magnetic_order": "none"}, "notes_on_the_results": {"notes": ["The remaining notes are on the crystal's structure and ground state.", "The crystal's relaxation began in space group R3m with 11 atoms in the primitive cell, and ended within 0.03 Å of the higher symmetry of space group R-3m."]}, "run_times": {"this_property": ["VASP, r²SCAN ground state with its core levels, 2 runs: 12 s (1 atom, 23×23×23 k-mesh) and 62 s (11 atoms, 675 k-points) on 16 vCPUs (AMD EPYC).", "VASP, r²SCAN ΔSCF core-level binding energy from a ground state and a core-hole run, 3 runs: from 77 s (27 atoms, 4×4×4 k-mesh) to 36 min (176 atoms, 16 k-points) on 16 vCPUs (AMD EPYC), summing to 72 min.", "Together these used 19 vCPU-hours.", "Its runs, timed or not, include those on its reference."]}}